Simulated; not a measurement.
{"formula": "Ti10Al3Sb3", "space_group": "P-62m", "property": "relaxed structure and formation energy", "method": {"name": "r²SCAN", "program": "dft", "known_error": "On alloys and other crystals with few anions or none in our tests, it missed measured formation enthalpies by 0.05 eV per atom and volumes by 1.5% on average. Its competing phases and elements may have used any of our builds. Put on one zero, their energies agreed within 0.13 meV per atom in nine of ten, but about one magnetic run in fifty ended in another state."}, "notes": ["A learned potential took the relaxation's first steps, and DFT finished it. No distortion of lower symmetry was looked for, except any that an order of spins or orbitals brings, so the crystal may be unstable against one.", "The values with spin–orbit coupling rest on a further run, with no atom moved. All the others leave it out.", "The hull is built from a list of measured and predicted phases of these elements, in the same method. Most of those were relaxed by a learned potential and then loosely by DFT, which in a few left the potential's cell as it was.", "In our tests the cohesive energies of 22 transition metals missed by 0.4 eV per atom on average, and a compound carries its elements' errors in proportion.", "The states at the Fermi level are averaged over about 0.1 eV.", "A label such as Ti1 counts that element's sites, in the structure's order.", "The formation energy is relative to ω-Ti (lower in r²SCAN than its usual form), fcc Al and rhombohedral Sb.", "Our list of phases has no other structure of this formula, so none was compared."], "values": {"formation_energy_eV_per_atom": -0.467, "energy_above_hull_meV_per_atom": 51, "cohesive_energy_eV_per_atom": 4.55, "band_gap_eV": 0.0, "states_at_fermi_level_per_eV_per_atom": 0.62, "unenhanced_sommerfeld_coefficient_mJ_per_K2_per_mol_of_atoms": 1.46, "density_g_per_cm3": 5.41, "volume_Å3_per_atom": 17.76, "magnetic_order": "none", "formation_energy_with_spin_orbit_eV_per_atom": -0.466, "band_gap_with_spin_orbit_eV": 0.0, "states_at_fermi_level_with_spin_orbit_per_eV_per_atom": 0.62, "dimensions_of_bonding": 3, "is_polar": false, "nearest_neighbours_Å": {"Ti–Ti": 2.55, "Ti–Al": 2.69, "Ti–Sb": 2.74}, "neighbours": {"Ti1": "3 Al (2 at 2.69 and 1 at 2.87 Å), 2 Sb at 2.91 Å and 10 Ti (4 at 3.26, 4 at 3.28 and 2 at 3.35 Å)", "Ti2": "3 Sb (2 at 2.74 and 1 at 2.86 Å), 2 Al at 2.91 Å and 10 Ti (2 at 3.23, 4 at 3.26 and 4 at 3.36 Å)", "Ti3": "8 Ti (2 at 2.55 to 2.75 and 6 at 3.28 to 3.36 Å), 3 Al at 2.75 Å and 3 Sb at 2.77 Å", "Al": "9 Ti at 2.69 to 2.91 Å and 2 Sb at 3.13 Å", "Sb": "9 Ti at 2.74 to 2.91 Å and 2 Al at 3.13 Å"}, "lowest_mixture_of_other_formulas": [{"formula": "Ti5AlSb2", "space_group": "I4/mcm", "share_of_atoms": 0.75, "formation_energy_eV_per_atom": -0.568, "structure_is_from": "OQMD"}, {"formula": "Ti3Al", "space_group": "P6_3/mmc", "share_of_atoms": 0.125, "formation_energy_eV_per_atom": -0.296, "structure_is_from": "the Materials Project"}, {"formula": "TiAl", "space_group": "P4/mmm", "share_of_atoms": 0.125, "formation_energy_eV_per_atom": -0.444, "structure_is_from": "the Materials Project"}], "energy_above_that_mixture_meV_per_atom": 51}, "structure": {"cell": {"a": 7.868, "c": 5.299}, "sites": [["Ti", "3f", 0.2459, 0, 0], ["Ti", "3g", 0.7626, 0, 0.5], ["Ti", "4h", "1/3", "2/3", 0.2409], ["Al", "3f", 0.6103, 0, 0], ["Sb", "3g", 0.3993, 0, 0.5]], "relaxed_in": "r²SCAN", "before_relaxation": {"source": "a calculated one, made by putting other elements into a structure from the Materials Project or the Crystallography Open Database and relaxing it with the learned potential PET-OMat", "space_group": "P-62m", "cell": {"a": 7.889, "c": 5.334}, "sites": [["Ti", "3f", 0.2461, 0, 0], ["Ti", "3g", 0.7615, 0, 0.5], ["Ti", "4h", "1/3", "2/3", 0.2393], ["Al", "3f", 0.6108, 0, 0], ["Sb", "3g", 0.3984, 0, 0.5]]}}, "notes_on_the_results": {"notes": ["No lower state came from starting with parallel or opposed spins."]}, "run_times": {"relaxation_and_ground_state": ["The learned potential PET-MAD, first guess at the structure, which DFT may not use (16 atoms): 14 s on 4 vCPUs (AMD EPYC).", "r²SCAN single point, 13 runs: from 12 s (16 atoms, 200 k-points, light settings) to 13 min (32 atoms, 126 k-points, spin-polarised, light settings) on 4 vCPUs, summing to 22 min.", "r²SCAN relaxation (16 atoms, 175 k-points, 5 steps): 60 s on 4 vCPUs (Intel Xeon Platinum 8259CL).", "r²SCAN single point with band energies (16 atoms, 200 k-points, bands at 104 k-points): 68 s on 4 vCPUs (Intel Xeon 6975P-C).", "r²SCAN single point with density of states (16 atoms, 96 k-points, 768-point k-mesh for the density of states): 20 s on 4 vCPUs (AMD EPYC 9R45).", "r²SCAN+SOC single point with density of states (16 atoms, 96 k-points, 768-point k-mesh for the density of states): 4.5 min on 4 vCPUs (Intel Xeon Platinum 8488C).", "Together these used 1.9 vCPU-hours."]}}